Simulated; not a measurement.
{"formula": "Co6OF11", "space_group": "Amm2", "property": "magnetic ground state among collinear orders", "method": {"name": "r²SCAN+U (U = 2.3 eV on Co)", "program": "dft", "known_error": "On oxides and halides with a U in our tests, it told rightly whether a magnet has a net moment or is an antiferromagnet in 158 of 184, missed measured ordered moments by 0.3 μB on average, and gave an order to 10 of 11 that really have none. Its competing phases and elements may have used one too. Put on one zero, their energies agreed within 0.13 meV per atom in nine of ten, but about one magnetic run in fifty ended in another state."}, "notes": ["The moments are spins alone, and a site's is that within a sphere whose radius is about 0.4 of its atom's shortest bond.", "A label such as Co1 counts that element's sites, in the structure's order.", "In our tests on five chlorides and bromides, the gap in r²SCAN with a U was up to 1.5 eV too narrow. We have tested no fluoride, whose gap may be several eV too narrow."], "caution": "Some of these results are doubtful; see the notes after them.", "values": {"magnetic_order": "ferrimagnetic", "kind_of_order_is_decided_in_this_method": false, "net_moment_μB_per_formula_unit": 1.0, "magnetisation_T": 0.056, "site_moments_μB": {"Co1": 2.81, "Co2": -2.64, "Co3": -2.56, "Co4": 2.62, "O": 0.34, "F5": 0.05}, "list_of_orders": [{"order": "the ground state's order (spins opposed in none of the Co3–Co3 pairs at 3.07 Å, none of the Co1–Co4 pairs at 3.18 Å, none of the Co4–Co4 pairs at 3.20 Å, none of the Co2–Co3 pairs at 3.24 Å, all of the Co1–Co3 pairs at 3.41 Å and all at 3.81 Å)", "energy_meV_per_magnetic_atom": -35}, {"order": "spins opposed in none of the Co3–Co3 pairs at 3.07 Å, none of the Co1–Co4 pairs at 3.18 Å, all of the Co4–Co4 pairs at 3.20 Å, half of the Co2–Co3 pairs at 3.24 Å, all of the Co1–Co3 pairs at 3.41 Å and all at 3.81 Å", "energy_meV_per_magnetic_atom": -34}, {"order": "spins opposed in none of the Co3–Co3 pairs at 3.07 Å, half of the Co1–Co4 pairs at 3.18 Å, all of the Co4–Co4 pairs at 3.20 Å, all of the Co2–Co3 pairs at 3.24 Å, all of the Co1–Co3 pairs at 3.41 Å and all at 3.81 Å", "energy_meV_per_magnetic_atom": -32}, {"order": "spins opposed in all of the Co3–Co3 pairs at 3.07 Å, half of the Co1–Co4 pairs at 3.18 Å, all of the Co4–Co4 pairs at 3.20 Å, half of the Co2–Co3 pairs at 3.24 Å, half of the Co1–Co3 pairs at 3.41 Å and half at 3.81 Å", "energy_meV_per_magnetic_atom": -18.4}, {"order": "parallel spins", "energy_meV_per_magnetic_atom": 0}]}, "structure": {"cell": {"a": 9.497, "b": 6.663, "c": 6.523}, "sites": [["Co", "2a", 0, 0, 0], ["Co", "2b", 0.5, 0, 0.4626], ["Co", "4c", 0.1595, 0, 0.4617], ["Co", "4c", 0.3322, 0, 0.9621], ["O", "2a", 0, 0, 0.2672], ["F", "2a", 0, 0, 0.6871], ["F", "4c", 0.3296, 0, 0.6565], ["F", "4c", 0.3316, 0, 0.2675], ["F", "4e", 0.5, 0.196, 0.9612], ["F", "8f", 0.1632, 0.1947, 0.967]], "relaxed_in": "r²SCAN+U (U = 2.3 eV on Co)", "starting_structure": "a calculated one from the Materials Project"}, "ground_state": {"method": "r²SCAN+U", "program": "dft", "energy_above_hull_meV_per_atom": 23}, "notes_on_the_results": {"notes": ["By their coarse meshes of k-points, the list's energies can be several meV off.", "Spins are parallel out to 3.23 Å, and opposed in all of the Co1–Co3 pairs at 3.37 Å and in all of the Co2–Co4 pairs at 3.63 Å.", "This is the lowest state found from 39 collinear starts. The list's distances and energies, per Co, are from rougher runs with fewer k-points, on the structure relaxed from parallel spins. With the two compared states relaxed and with the full k-points, this state lies 40 meV per Co below parallel spins. The list leaves out further states, from −32 up.", "The electrons with a U may settle in several states, and this is the lowest that a search found in this cell."]}}